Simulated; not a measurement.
{"material": "amorphous SiO₂/largely crystalline HfO₂ with an oxide layer of 50% Mo and 50% Pr", "family": "dipole layers between amorphous silica and largely crystalline hafnia", "design": {"dopant": "Pr", "codopant": "Mo", "share": 50}, "added_cations_1e14_per_cm2": {"Mo": 3.63, "Pr": 3.63}, "method": "Learned potentials made this structure. NEP89 quenched the two films, and PET-MAD relaxed them, and then, with every mass set to 25 u, melted the middle of the stack at 5000 K, held it at 3200 K for 4.5 ps, cooled it to 1400 K in 9 ps and then to 100 K, and relaxed it. r²SCAN in our DFT code at 500 eV (PAW, Γ point, dipole correction) then relaxed it for up to 12 steps, towards 0.12 eV/Å. Atoms tagged 0 stayed where the potentials put them, and those tagged 2 moved as one body. The undoped stacks' and crystalline oxides' values were calculated beforehand in our DFT code, with the same PAW files. A threshold shift is the vacuum step of a blank, which is the same stack with a layer of HfO₂, less this stack's. The learned potential is poor for open 4f shells, so it melted La in place of Pr, and only the DFT relaxation tells the two apart. There Pr is trivalent, with its 4f electrons held in the core, so their levels are left out of the gap.", "check_against_measurements": "This method missed its check: for six elements, differences between mean shifts were 0.32 V off, where 0.25 was allowed and predicting no change gives 0.44. That supports a large change's direction, and not its size. The other quantities are unchecked. No measured shift was compared for Mo. No measured shift was compared for Pr.", "limits": "There is no silicon channel, gate metal or fixed charge, and the layer was put at the interface by hand. The potentials have no explicit long-range electrostatics. PET-MAD's energies favour large dipoles more than r²SCAN's do, so it probably exaggerates differences between layers. The slab's free faces can set its gap. The melt's height is fixed by an assumed volume for each oxide, which the added thickness mostly repeats.", "note": "This is one small glass. Its step scatters from glass to glass by 0.6 to 1.2 V, depending on the layer, so only the mean of many is a prediction. A state's shares are as our DFT code divides it among the atoms, and another division would give other shares.", "caution": "Some of these results are doubtful; see the notes after them.", "zero_of_the_shifts": "The blank only adds HfO₂ to HfO₂, which should shift nothing, yet its vacuum step lies 0.26 ± 0.05 V from that of the stack with no layer, for an unknown cause. So the zero of these shifts is unsure by about that much, and those from the blank were mostly more negative than the measured ones.", "threshold_shift_of_all_cells_V": {"mean": -0.447, "standard_error": 0.077, "cells": 127, "mean_from_the_stack_with_no_layer": -0.185}, "r2SCAN": {"vacuum_step_hafnia_less_silica_eV": -1.102, "slab_gap_eV": 1.565, "highest_filled_state_shares": {"O": 0.96, "Si": 0.0, "Hf": 0.04, "Mo": 0.0, "Pr": 0.0}, "lowest_empty_state_shares": {"O": 0.4, "Si": 0.02, "Hf": 0.0, "Mo": 0.57, "Pr": 0.0}, "threshold_shift_V": -0.49, "largest_force_left_eV_per_angstrom": 0.759, "dopants": {"Mo": {"effective_coordination_number": 3.87, "oxygen_bond_angstrom": 1.777, "share_of_its_oxygens_on_Si": 0.12, "share_of_its_oxygens_on_Hf": 0.38}, "Pr": {"effective_coordination_number": 5.74, "oxygen_bond_angstrom": 2.403, "share_of_its_oxygens_on_Si": 0.33, "share_of_its_oxygens_on_Hf": 0.43}}, "Si_O_Si_bridges": 44, "oxygens_on_one_Si": 8, "O_O_bonds": 0}, "structure_from_the_learned_potentials": {"cell_angstrom": [10.5, 10.5, 30.0], "elements": "O O O Si O Si O Si O O O Si Si O Si O Si O O Si O O O Si Si O O O Si Si O Si O Si O Si O Si O Si O O Si O Si O O O O Si O O O O O O O O O O Si O Si O Si O O O O O Si O O O O O Hf O Hf Hf Hf Hf O O O O Hf O O Hf O O Hf O O Hf O O Hf O O O Hf O O O O Hf O Hf Hf O O O Hf O Hf O Hf O Hf O O Hf O O O O O O O O O O Hf Hf O Hf O Hf O O Hf O O O O O Mo Pr Pr O O Pr Pr O O O Mo O O Mo O O O O O O O Mo", "tags": "00010110010111000001011011011100011010101001101101001010110000110101000111112111221121212222221222112111212122122211121211122221211211212212211211111111111111111111111111", "positions_angstrom": [[5.747, 2.725, 7.631], [1.735, 3.892, 5.662], [0.318, 4.396, 7.809], [6.305, 3.022, 9.121], [6.294, 5.914, 7.491], [5.179, 3.822, 11.674], [1.536, 3.829, 10.123], [0.259, 4.372, 6.182], [9.318, 0.576, 5.401], [5.147, 7.325, 16.682], [5.131, 6.697, 5.395], [9.557, 8.634, 11.114], [0.684, 4.894, 9.319], [0.819, 1.521, 12.202], [8.843, 1.992, 6.061], [10.344, 5.91, 5.778], [7.461, 5.685, 8.593], [9.013, 8.357, 6.041], [1.593, 8.544, 7.765], [6.68, 7.944, 10.551], [6.5, 4.325, 5.44], [5.561, 8.828, 9.806], [9.879, 9.873, 12.081], [5.953, 2.95, 6.042], [1.523, 7.923, 9.243], [6.14, 7.541, 12.033], [3.918, 0.04, 8.628], [7.025, 6.497, 9.906], [9.929, 5.756, 11.84], [4.176, 8.941, 8.984], [9.634, 3.344, 5.571], [9.035, 6.769, 6.243], [1.346, 0.962, 8.433], [4.99, 1.406, 13.512], [6.709, 3.457, 12.082], [6.416, 5.857, 5.862], [0.222, 8.493, 10.01], [2.049, 9.017, 6.282], [6.918, 1.812, 10.034], [10.226, 0.905, 8.464], [9.558, 7.318, 12.039], [4.352, 7.884, 7.734], [3.193, 3.701, 6.39], [1.472, 6.324, 9.181], [5.024, 6.666, 12.825], [0.735, 9.336, 5.425], [2.931, 8.422, 9.917], [4.594, 5.295, 12.011], [9.304, 1.963, 7.63], [7.159, 1.91, 11.654], [8.743, 6.346, 7.815], [9.842, 10.011, 7.737], [9.845, 5.276, 10.285], [4.4, 3.028, 5.477], [8.046, 8.81, 10.547], [3.531, 5.275, 6.872], [5.073, 3.608, 10.063], [3.803, 0.367, 13.817], [7.236, 1.981, 5.726], [2.794, 10.474, 6.39], [9.833, 9.723, 6.137], [7.792, 6.409, 5.287], [9.991, 0.93, 11.61], [8.664, 1.721, 12.14], [3.943, 6.858, 6.498], [9.806, 0.951, 10.001], [7.516, 4.09, 8.91], [0.739, 5.355, 12.594], [2.828, 7.73, 5.684], [3.059, 2.506, 7.513], [2.815, 0.906, 7.742], [6.14, 0.917, 12.44], [2.27, 0.216, 20.884], [2.303, 5.477, 20.782], [0.428, 5.242, 19.004], [5.768, 7.92, 21.079], [0.516, 5.589, 24.282], [2.642, 8.757, 17.103], [9.315, 4.067, 19.536], [0.529, 1.326, 20.607], [2.267, 8.253, 23.178], [7.515, 5.59, 24.282], [1.718, 0.923, 15.91], [9.293, 0.169, 20.87], [7.516, 6.842, 22.699], [5.752, 0.23, 20.468], [9.265, 8.253, 23.18], [5.872, 2.715, 20.953], [7.513, 4.118, 22.895], [5.762, 3.002, 23.184], [0.514, 9.368, 22.895], [9.264, 4.442, 24.71], [7.516, 0.337, 24.288], [7.513, 1.591, 22.707], [7.776, 0.072, 18.844], [0.515, 0.336, 24.289], [5.77, 9.69, 24.71], [2.265, 4.44, 24.712], [2.14, 4.049, 19.32], [2.256, 2.755, 21.022], [7.518, 9.371, 22.891], [4.109, 8.196, 19.104], [7.424, 6.648, 20.519], [9.247, 2.725, 21.096], [5.76, 1.634, 24.661], [5.617, 1.878, 14.909], [2.263, 6.882, 24.65], [0.523, 6.621, 20.574], [5.765, 6.885, 24.652], [4.014, 5.589, 24.28], [6.018, 3.826, 19.182], [4.012, 4.116, 22.892], [9.263, 9.688, 24.713], [9.267, 1.632, 24.661], [2.21, 9.354, 19.322], [9.24, 7.984, 20.992], [5.884, 9.428, 18.927], [2.262, 1.63, 24.663], [9.335, 9.241, 19.355], [5.762, 4.444, 24.706], [3.961, 1.447, 20.556], [7.632, 5.162, 18.997], [3.983, 3.008, 19.169], [2.263, 2.999, 23.187], [0.515, 6.841, 22.697], [4.015, 6.842, 22.697], [2.268, 9.687, 24.708], [7.748, 2.642, 19.052], [9.267, 6.883, 24.654], [0.48, 2.768, 19.202], [2.278, 8.035, 21.0], [0.515, 1.589, 22.705], [8.26, 10.091, 14.934], [3.662, 0.327, 18.842], [9.263, 3.001, 23.186], [4.011, 6.746, 20.573], [4.012, 1.59, 22.705], [5.768, 8.253, 23.178], [9.249, 5.494, 20.926], [4.017, 0.337, 24.288], [4.02, 9.369, 22.894], [0.517, 0.001, 18.999], [7.585, 1.288, 20.579], [0.515, 4.116, 22.895], [2.712, 6.462, 15.801], [5.573, 5.48, 20.363], [9.36, 8.927, 17.142], [3.842, 7.526, 13.385], [0.898, 2.481, 16.139], [4.058, 1.606, 16.896], [1.898, 3.442, 12.305], [2.106, 3.351, 17.182], [9.726, 2.331, 16.69], [2.655, 9.05, 14.566], [7.432, 1.506, 16.705], [4.315, 2.75, 12.608], [7.464, 8.068, 19.066], [8.428, 6.991, 15.073], [9.187, 8.731, 15.435], [5.962, 5.919, 14.039], [3.403, 5.757, 18.515], [3.523, 7.087, 17.187], [5.826, 3.044, 17.346], [7.866, 4.222, 15.302], [5.735, 10.42, 17.211], [0.258, 8.79, 14.697], [8.619, 5.143, 12.757], [0.898, 3.301, 14.622], [0.556, 8.003, 19.119], [7.717, 5.53, 14.259]]}, "structure_after_r2SCAN": {"cell_angstrom": [10.5, 10.5, 30.0], "elements": "O O O Si O Si O Si O O O Si Si O Si O Si O O Si O O O Si Si O O O Si Si O Si O Si O Si O Si O Si O O Si O Si O O O O Si O O O O O O O O O O Si O Si O Si O O O O O Si O O O O O Hf O Hf Hf Hf Hf O O O O Hf O O Hf O O Hf O O Hf O O Hf O O O Hf O O O O Hf O Hf Hf O O O Hf O Hf O Hf O Hf O O Hf O O O O O O O O O O Hf Hf O Hf O Hf O O Hf O O O O O Mo Pr Pr O O Pr Pr O O O Mo O O Mo O O O O O O O Mo", "tags": "00010110010111000001011011011100011010101001101101001010110000110101000111112111221121212222221222112111212122122211121211122221211211212212211211111111111111111111111111", "positions_angstrom": [[5.747, 2.725, 7.631], [1.735, 3.892, 5.662], [0.318, 4.396, 7.809], [6.284, 3.056, 9.105], [6.294, 5.914, 7.491], [5.254, 4.044, 11.593], [1.574, 3.851, 10.124], [0.259, 4.372, 6.182], [9.318, 0.576, 5.401], [5.823, 7.735, 16.483], [5.131, 6.697, 5.395], [9.608, 8.694, 11.03], [0.688, 4.89, 9.323], [0.766, 1.526, 12.24], [8.843, 1.992, 6.061], [10.344, 5.91, 5.778], [7.461, 5.685, 8.593], [9.013, 8.357, 6.041], [1.593, 8.544, 7.765], [6.806, 8.02, 10.442], [6.5, 4.325, 5.44], [5.627, 8.864, 9.752], [9.713, 9.907, 12.087], [5.953, 2.95, 6.042], [1.577, 7.945, 9.254], [6.446, 7.737, 12.003], [3.918, 0.04, 8.628], [7.03, 6.513, 9.892], [9.928, 5.769, 11.793], [4.217, 8.949, 8.971], [9.634, 3.344, 5.571], [9.035, 6.769, 6.243], [1.346, 0.962, 8.433], [5.125, 1.789, 13.534], [6.766, 3.577, 11.935], [6.416, 5.857, 5.862], [0.383, 8.661, 10.062], [2.049, 9.017, 6.282], [6.864, 1.813, 9.981], [10.226, 0.905, 8.464], [9.591, 7.346, 11.896], [4.352, 7.884, 7.734], [3.193, 3.701, 6.39], [1.415, 6.357, 9.206], [5.224, 6.926, 12.718], [0.735, 9.336, 5.425], [3.004, 8.39, 9.91], [4.818, 5.569, 11.889], [9.304, 1.963, 7.63], [7.132, 2.001, 11.583], [8.743, 6.346, 7.815], [9.842, 10.011, 7.737], [9.82, 5.221, 10.262], [4.4, 3.028, 5.477], [8.182, 8.835, 10.269], [3.531, 5.275, 6.872], [5.07, 3.723, 10.007], [3.936, 0.896, 14.167], [7.236, 1.981, 5.726], [2.794, 10.474, 6.39], [9.833, 9.723, 6.137], [7.792, 6.409, 5.287], [9.938, 0.961, 11.617], [8.622, 1.792, 12.1], [3.943, 6.858, 6.498], [9.812, 0.961, 10.002], [7.516, 4.09, 8.91], [0.74, 5.364, 12.543], [2.828, 7.73, 5.684], [3.059, 2.506, 7.513], [2.815, 0.906, 7.742], [6.056, 1.085, 12.391], [2.784, 0.594, 20.594], [2.847, 5.879, 20.493], [0.998, 5.569, 18.702], [6.294, 8.306, 20.787], [1.047, 5.964, 23.98], [3.203, 9.131, 16.879], [9.822, 4.407, 19.075], [1.052, 1.702, 20.302], [2.798, 8.628, 22.875], [8.046, 5.964, 23.98], [1.837, 1.445, 16.327], [9.804, 0.541, 20.593], [8.047, 7.216, 22.396], [6.294, 0.61, 20.182], [9.796, 8.627, 22.878], [6.37, 3.086, 20.694], [8.044, 4.492, 22.592], [6.293, 3.377, 22.882], [1.045, 9.743, 22.592], [9.795, 4.816, 24.407], [8.048, 0.712, 23.986], [8.044, 1.966, 22.404], [8.315, 0.463, 18.534], [1.046, 0.711, 23.986], [6.301, 10.065, 24.407], [2.796, 4.814, 24.41], [2.722, 4.437, 19.077], [2.752, 3.133, 20.745], [8.049, 9.745, 22.589], [4.661, 8.552, 18.798], [7.956, 7.011, 20.208], [9.828, 3.119, 20.707], [6.291, 2.009, 24.358], [5.991, 2.372, 14.734], [2.794, 7.256, 24.348], [1.027, 6.962, 20.266], [6.296, 7.259, 24.35], [4.545, 5.964, 23.978], [6.487, 4.224, 18.931], [4.543, 4.491, 22.59], [9.794, 10.063, 24.41], [9.798, 2.006, 24.358], [2.72, 9.716, 19.041], [9.763, 8.347, 20.7], [6.409, 9.867, 18.599], [2.794, 2.004, 24.361], [9.839, 9.607, 19.084], [6.294, 4.818, 24.404], [4.492, 1.786, 20.286], [8.116, 5.533, 18.67], [4.488, 3.315, 18.912], [2.794, 3.374, 22.885], [1.046, 7.216, 22.395], [4.546, 7.217, 22.394], [2.799, 10.062, 24.405], [8.158, 3.013, 18.781], [9.798, 7.257, 24.352], [1.136, 3.062, 18.77], [2.822, 8.42, 20.689], [1.046, 1.964, 22.403], [8.811, 10.779, 14.847], [4.229, 0.638, 18.584], [9.794, 3.376, 22.884], [4.571, 7.136, 20.313], [4.543, 1.965, 22.403], [6.299, 8.628, 22.876], [9.766, 5.849, 20.511], [4.548, 0.711, 23.985], [4.551, 9.744, 22.591], [1.018, 0.334, 18.746], [8.104, 1.663, 20.297], [1.046, 4.491, 22.593], [3.352, 6.944, 15.585], [6.122, 5.852, 20.156], [9.8, 9.204, 16.842], [4.05, 7.886, 13.104], [1.243, 3.091, 16.364], [4.462, 2.014, 16.663], [1.9, 3.431, 12.327], [2.733, 3.979, 16.933], [10.007, 3.44, 16.873], [2.988, 9.28, 14.54], [7.889, 2.073, 16.488], [4.358, 3.058, 12.597], [7.971, 8.455, 18.777], [8.59, 7.707, 14.592], [9.581, 9.268, 15.14], [6.057, 6.228, 14.021], [4.102, 6.093, 18.261], [4.207, 7.47, 17.004], [6.228, 3.521, 17.084], [8.088, 5.025, 15.522], [6.258, 10.91, 16.928], [0.673, 9.216, 14.428], [8.629, 5.272, 12.802], [1.225, 3.528, 14.684], [1.062, 8.343, 18.815], [7.846, 6.059, 14.221]]}, "notes_on_the_results": {"known_limit": "Where our DFT code holds a lanthanide's 4f shell in the core, it uses pslibrary's PAW files with an added f projector. That projector was set by agreement with VASP, so a repeat in VASP isn't wholly independent. "}, "run_times": ["melt and quench of 2 cells with the learned potential PET-MAD, 64 runs (170 atoms): 4,188 to 8,327 s each on 4 vCPUs (AMD EPYC).", "r²SCAN relaxation in our DFT code, 128 runs (170 atoms): 178 to 1,289 s each on 16 vCPUs (AMD EPYC, Intel Xeon).", "HSE06 single point in our DFT code, 4 runs (170 atoms): 519 to 1,327 s each on 16 vCPUs (AMD EPYC, Intel Xeon)."]}